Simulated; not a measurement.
{"formula": "La2O3", "space_group": "Ia-3", "property": "a dopant's or impurity's charge states, levels and formation energy", "of": {"defect": "interstitial Ti"}, "series": ["Guests between the atoms in La2O3 (Ia-3)", "Ti between the atoms in different crystals"], "results": {"r²SCAN": {"method": {"name": "r²SCAN supercell at one k-point, searched from several starting structures in PBEsol, corrected for its size, and set against HSE06's band edges, with the energies of the states that are stable or nearly so from a larger supercell of 160 atoms", "program": "VASP 6.6.1 for the supercells and the alignment of the band edges, and our DFT code for the host's permittivities, gap in HSE06 and competing phases, with our own scripts for the search, the relaxations and the size correction", "known_error": "As it's run here, against 10 measured levels of interstitials (all in Si or Ge), this method was 0.08 eV off on average, or 7% of the gap (18% at worst), where guessing mid-gap is 27% off. Any that it didn't find in the gap (2) count as at its edge. That passed our mark. The tests of the method as it's run here weren't blind: the calculation, and our rules for which values count, were refined after results on those cases had been seen, though nothing was fitted to them. Formation energies were checked only for 8 interstitial 3d metals in Si, and were 0.43 eV (16%) from measured ones on average, and mostly too low.", "formation_energies": "They are VASP's, all lowered by 0.20 eV, which is our DFT code's difference from it on single points at a charge of +4, each with its own elements. That is because VASP's PAW files here are lighter. At a charge of +1 the shifted energy still lies about 0.14 eV below our DFT code's."}, "values": {"host_band_gap_in_HSE06_eV": 4.92, "stable_charges": [4, 3, 2, 1, 0], "further_charges_may_be_stable": true, "transition_levels": [{"charges": "+4/+3", "above_valence_band_eV": 3.04, "below_conduction_band_eV": 1.88}, {"charges": "+3/+2", "above_valence_band_eV": 3.38, "below_conduction_band_eV": 1.54}, {"charges": "+2/+1", "above_valence_band_eV": 3.77, "below_conduction_band_eV": 1.16}, {"charges": "+1/0", "above_valence_band_eV": 4.36, "below_conduction_band_eV": 0.56}], "formation_energy_with_fermi_level_at_valence_band_top_eV": {"+4": -11.89, "+3": -8.85, "+2": -5.46, "+1": -1.7, "0": 2.67}, "formation_energy_with_fermi_level_in_mid_gap_eV": -2.04, "growth_for_these_energies": {"favours_the_defect": "most", "chemical_potentials_from_elements_at_0_K_eV": {"Ti": -0.03}, "in_equilibrium_with": ["elemental La", "solid Ti₆O from the Materials Project"]}, "unpaired_electrons": {"+4": 0, "+3": 1, "+2": 2, "+1": 3, "0": 2}, "capture_of_a_carrier": {"charge_before": 3, "captures": "hole", "zero_phonon_line_eV": 3.04, "relaxation_energy_eV": 1.06, "mean_phonon_energy_meV": 63, "huang_rhys_factor": 16.8, "classical_barrier_to_nonradiative_capture_eV": 0.92, "emission_peak_if_radiative_eV": 1.98, "emission_width_at_300_K_eV": 0.67}}, "bader_charges": {"method": "Bader's partition of r²SCAN's density in our DFT code, on VASP's structures and spins, in units of e. They are usually much smaller than formal charges.", "doubt": "For this defect, or for many in silicon, our DFT code warned of the partition, or left some electrons in basins without a nucleus. So all these charges may be far off.", "by_the_cell's_charge": {"+4": {"guest": 2.13, "nearest_neighbours": [{"element": "O", "count": 4, "mean_charge": -1.28, "in_the_perfect_crystal": -1.4}]}, "+3": {"guest": 1.88, "nearest_neighbours": [{"element": "O", "count": 4, "mean_charge": -1.35, "in_the_perfect_crystal": -1.4}]}, "+2": {"guest": 1.59, "nearest_neighbours": [{"element": "O", "count": 4, "mean_charge": -1.4, "in_the_perfect_crystal": -1.4}]}, "+1": {"guest": 1.17, "nearest_neighbours": [{"element": "O", "count": 6, "mean_charge": -1.41, "in_the_perfect_crystal": -1.4}]}, "0": {"guest": 1.18, "nearest_neighbours": [{"element": "O", "count": 6, "mean_charge": -1.41, "in_the_perfect_crystal": -1.4}]}}}, "second_code": {"method": "Our DFT code repeated the stable states in r²SCAN as single points on VASP's structures and spins, with its own PAW files and its own energies of the elements. It then searched each for a lower electronic state, with the spin free and the atoms held. The structures, the band edges, any change in a larger supercell and any hydrogen-like estimate are taken from the first calculation, so those aren't checked.", "levels_above_valence_band": {"(+4/+3)": {"VASP_eV": 3.04, "dft_eV": 3.09, "difference_as_percent_of_the_gap": 0.9}, "(+3/+2)": {"VASP_eV": 3.38, "dft_eV": 3.44, "difference_as_percent_of_the_gap": 1.1}, "(+2/+1)": {"VASP_eV": 3.77, "dft_eV": 3.81, "difference_as_percent_of_the_gap": 0.9}, "(+1/0)": {"VASP_eV": 4.36, "dft_eV": 4.35, "difference_as_percent_of_the_gap": -0.2}}, "formation_energy_from_the_elements_in_mid_gap": {"dft_eV": -2.07, "difference_as_percent": -11.0}, "search_by_charge": {"+4": "It found no state more than 0.05 eV lower.", "+3": "It found no state more than 0.05 eV lower.", "+2": "It found no state more than 0.05 eV lower.", "+1": "It found no state more than 0.05 eV lower.", "0": "It found no state more than 0.05 eV lower."}}, "g0w0": {"method": "Our DFT code ran G₀W₀ from r²SCAN, without spin–orbit coupling, on the host's own cell, with a k-mesh of 2×2×2, and on the defect's closed shells, with the supercell's 80 sites and one k-point. A closed shell's quasiparticle gives the level with the atoms held, and our own code corrects that for the cell's size, taking its charge as a point. VASP's energy of the relaxation that follows is added where an electron leaves, and subtracted where one arrives. A level that takes several electrons at once is the mean of its steps. These levels weren't converged in the cell's size or checked against measurements, and a d or f level can depend strongly on the functional from which G₀W₀ starts.", "host's_gap_eV": 5.26, "levels": {"(+4/+3)": {"r²SCAN's_level_as_percent_of_HSE06's_gap": 62, "G₀W₀'s_level_above_its_valence_band_eV": 3.36, "as_percent_of_its_gap": 64, "steps": [{"from_charge": 4, "to_charge": 3, "G₀W₀'s_level_with_the_atoms_held_eV": 4.39, "r²SCAN's_relaxation_energy_eV": 1.0, "change_in_a_larger_supercell_eV": -0.04}]}}}}, "HSE06": {"method": {"name": "HSE06 supercell at one k-point, with the atoms relaxed from where r²SCAN left them after a search in PBEsol, and corrected for its size, with r²SCAN's changes of energy in a larger supercell of 160 atoms", "program": "Our DFT code, after the semilocal runs in VASP 6.6.1, with our own scripts for the search, the relaxations and the size correction", "known_error": "As it's run here, against 9 measured levels of interstitials (all in Si or Ge), this method was 0.13 eV off on average, or 12% of the gap (28% at worst), where guessing mid-gap is 26% off. Any that it didn't find in the gap (2) count as at its edge. That missed our pass mark, since it lacked over a fifth of the levels. It gave no value for 1 more. The tests of the method as it's run here weren't blind: the calculation, and our rules for which values count, were refined after results on those cases had been seen, though nothing was fitted to them."}, "values": {"host_band_gap_eV": 4.94, "stable_charges": [4, 3, 2, 1, 0], "further_charges_may_be_stable": true, "transition_levels": [{"charges": "+4/+3", "above_valence_band_eV": 3.06, "below_conduction_band_eV": 1.88}, {"charges": "+3/+2", "above_valence_band_eV": 3.54, "below_conduction_band_eV": 1.4}, {"charges": "+2/+1", "above_valence_band_eV": 3.92, "below_conduction_band_eV": 1.02}, {"charges": "+1/0", "above_valence_band_eV": 4.48, "below_conduction_band_eV": 0.47}], "capture_of_a_carrier": {"charge_before": 3, "captures": "hole", "zero_phonon_line_eV": 3.06, "relaxation_energy_eV": 1.27, "mean_phonon_energy_meV": 66, "huang_rhys_factor": 19.3, "classical_barrier_to_nonradiative_capture_eV": 0.64, "emission_peak_if_radiative_eV": 1.8, "emission_width_at_300_K_eV": 0.74}}}, "DD-RSH-CAM": {"method": {"name": "DD-RSH-CAM supercell at one k-point, with the atoms relaxed from where r²SCAN left them after a search in PBEsol, and corrected for its size, with r²SCAN's changes of energy in a larger supercell of 160 atoms", "program": "Our DFT code, after the semilocal runs in VASP 6.6.1, with our own scripts for the search, the relaxations and the size correction", "known_error": "As it's run here, against 9 measured levels of interstitials (all in Si or Ge), this method was 0.23 eV off on average, or 20% of the gap (54% at worst), and mostly too high, where guessing mid-gap is 26% off. Any that it didn't find in the gap (2) count as at its edge. That missed our pass mark, since it lacked over a fifth of the levels. It gave no value for 1 more. The tests of the method as it's run here weren't blind: the calculation, and our rules for which values count, were refined after results on those cases had been seen, though nothing was fitted to them."}, "values": {"host_band_gap_eV": 6.22, "stable_charges": [4, 3, 2, 1, 0], "further_charges_may_be_stable": true, "transition_levels": [{"charges": "+4/+3", "above_valence_band_eV": 3.83, "below_conduction_band_eV": 2.38}, {"charges": "+3/+2", "above_valence_band_eV": 4.51, "below_conduction_band_eV": 1.71}, {"charges": "+2/+1", "above_valence_band_eV": 5.11, "below_conduction_band_eV": 1.11}, {"charges": "+1/0", "above_valence_band_eV": 5.34, "below_conduction_band_eV": 0.88}], "capture_of_a_carrier": {"charge_before": 3, "captures": "hole", "zero_phonon_line_eV": 3.83, "relaxation_energy_eV": 1.46, "mean_phonon_energy_meV": 69, "huang_rhys_factor": 21.2, "classical_barrier_to_nonradiative_capture_eV": 0.96, "emission_peak_if_radiative_eV": 2.37, "emission_width_at_300_K_eV": 0.8}}}}, "formation_energy_from_the_elements_in_mid_gap": {"about": "The guest comes from its element at 0 K, and any atom that it replaces returns to its own, so no compound limits their chemical potentials. The Fermi level is in the middle of HSE06's gap, and each method has its own lowest charge there. The elements have r²SCAN's structures and magnetic orders in each method, but for weak moments and moves worth under 0.05 eV, and any change that r²SCAN found in a larger supercell is added in each. Unless it's noted otherwise, the r²SCAN and rev-vdW-DF2 values are VASP's, shifted by our DFT code's difference from it on single points in r²SCAN. The HSE06 value comes from the same code and supercells as its levels, with no dispersion forces. The rev-vdW-DF2 value comes from single points in VASP on r²SCAN's structures and spins, at each charge within 0.5 eV of the lowest in r²SCAN. HSE06's and rev-vdW-DF2's formation energies haven't been checked against measurements. HSE06's value rests on elemental Ti, and a hybrid is poorly suited to a metal with partly filled d bands. The shift of VASP's values is 0.20 eV downwards.", "r²SCAN": {"program": "VASP, shifted towards our DFT code", "charge": 4, "energy_eV": -2.07}, "HSE06": {"program": "our DFT code", "charge": 4, "energy_eV": -2.38, "by_charge_with_fermi_level_at_valence_band_top_eV": {"+4": -12.27, "+3": -9.21, "+2": -5.67, "+1": -1.74, "0": 2.74}}, "rev-vdW-DF2": {"program": "VASP, shifted towards our DFT code", "charge": 4, "energy_eV": -1.31}, "agreement": {"on_the_sign": "they agree", "spread_eV": 1.07, "spread_as_percent_of_the_mean_size": 56}}, "explaining_quantities": {"about": "These are for the first supercell, and the charges that came out stable, except those whose energy is only an estimate. Each functional relaxes from the last one's structure, and stops once it's predicted to gain under 8 meV more (16 in r²SCAN, after its first step), so distances may be a few hundredths of an Å off its own minimum, or still the last one's. One k-point can split bonds that should be equal, by as much as 6% for a soft centre in a narrow gap, and so a splitting of that size doesn't show a real distortion. A guest's move off its site may be false too. Orbitals are Kohn–Sham ones at the supercell's one k-point, which misses the band edges, and count from that functional's own valence-band top with no correction for the cell's charge, so they aren't transition levels. The nearest atoms needn't all be bonded.", "host_band_edges_on_r²SCAN's_structure_with_the_mean_potentials_aligned": {"r²SCAN": {"valence_band_top_eV": 0.0, "conduction_band_bottom_eV": 3.9}, "HSE06": {"valence_band_top_eV": -0.68, "conduction_band_bottom_eV": 4.25}}, "host_static_permittivity_in_r²SCAN_principal_values": [17.3, 17.3, 17.3], "r²SCAN": {"moments_and_shares": "within VASP's atomic spheres", "by_charge": {"+4": {"nearest_atoms_Å": {"O": [1.82, 1.82, 1.85, 1.85]}, "largest_move_of_a_host_atom_Å": 0.75, "the_cell's_moment_μB": 0, "highest_filled_orbital": {"eV": -0.15, "percent_on_the_guest": 0}, "lowest_empty_orbital": {"eV": 3.33, "percent_on_the_guest": 70}}, "+3": {"nearest_atoms_Å": {"O": [1.92, 1.92, 1.93, 1.93]}, "largest_move_of_a_host_atom_Å": 0.64, "the_cell's_moment_μB": 1, "moment_on_the_guest_μB": 0.71, "highest_filled_orbital": {"eV": 2.73, "percent_on_the_guest": 70}, "lowest_empty_orbital": {"eV": 3.56, "percent_on_the_guest": 61}}, "+2": {"nearest_atoms_Å": {"O": [2.04, 2.04, 2.1, 2.11]}, "largest_move_of_a_host_atom_Å": 0.32, "the_cell's_moment_μB": 2, "moment_on_the_guest_μB": 1.38, "highest_filled_orbital": {"eV": 2.74, "percent_on_the_guest": 73}, "lowest_empty_orbital": {"eV": 3.98, "percent_on_the_guest": 12}}, "+1": {"nearest_atoms_Å": {"O": [2.34, 2.34, 2.33, 2.34, 2.34, 2.34]}, "largest_move_of_a_host_atom_Å": 0.2, "the_cell's_moment_μB": 3, "moment_on_the_guest_μB": 1.91, "highest_filled_orbital": {"eV": 2.86, "percent_on_the_guest": 71}, "lowest_empty_orbital": {"eV": 4.04, "percent_on_the_guest": 1}}, "0": {"nearest_atoms_Å": {"O": [2.29, 2.32, 2.33, 2.33, 2.34, 2.34]}, "largest_move_of_a_host_atom_Å": 0.26, "the_cell's_moment_μB": 2, "moment_on_the_guest_μB": 1.89, "highest_filled_orbital": {"eV": 3.38, "percent_on_the_guest": 0}, "lowest_empty_orbital": {"eV": 4.05, "percent_on_the_guest": 1}}}}, "HSE06": {"moments_and_shares": "Hirshfeld's and Voronoi's, in our DFT code", "by_charge": {"+4": {"nearest_atoms_Å": {"O": [1.8, 1.8, 1.83, 1.83]}, "largest_move_of_a_host_atom_Å": 0.78, "the_cell's_moment_μB": 0, "highest_filled_orbital": {"eV": -0.15, "percent_on_the_guest": 0}, "lowest_empty_orbital": {"eV": 4.73, "percent_on_the_guest": 47}}, "+3": {"nearest_atoms_Å": {"O": [1.92, 1.92, 1.93, 1.93]}, "largest_move_of_a_host_atom_Å": 0.64, "the_cell's_moment_μB": 1, "moment_on_the_guest_μB": 0.73, "highest_filled_orbital": {"eV": 2.65, "percent_on_the_guest": 63}, "lowest_empty_orbital": {"eV": 4.86, "percent_on_the_guest": 20}}, "+2": {"nearest_atoms_Å": {"O": [2.04, 2.04, 2.12, 2.12]}, "largest_move_of_a_host_atom_Å": 0.31, "the_cell's_moment_μB": 2, "moment_on_the_guest_μB": 1.4, "highest_filled_orbital": {"eV": 2.82, "percent_on_the_guest": 64}, "lowest_empty_orbital": {"eV": 5.07, "percent_on_the_guest": 3}}, "+1": {"nearest_atoms_Å": {"O": [2.34, 2.34, 2.34, 2.34, 2.34, 2.34]}, "largest_move_of_a_host_atom_Å": 0.19, "the_cell's_moment_μB": 3, "moment_on_the_guest_μB": 1.97, "highest_filled_orbital": {"eV": 3.31, "percent_on_the_guest": 59}, "lowest_empty_orbital": {"eV": 5.14, "percent_on_the_guest": 1}}, "0": {"nearest_atoms_Å": {"O": [2.28, 2.32, 2.34, 2.35, 2.35, 2.35]}, "largest_move_of_a_host_atom_Å": 0.26, "the_cell's_moment_μB": 2, "moment_on_the_guest_μB": 1.96, "highest_filled_orbital": {"eV": 3.87, "percent_on_the_guest": 0}, "lowest_empty_orbital": {"eV": 5.12, "percent_on_the_guest": 1}}}}, "DD-RSH-CAM": {"moments_and_shares": "Hirshfeld's and Voronoi's, in our DFT code", "by_charge": {"+4": {"nearest_atoms_Å": {"O": [1.78, 1.78, 1.81, 1.81]}, "largest_move_of_a_host_atom_Å": 0.81, "the_cell's_moment_μB": 0, "highest_filled_orbital": {"eV": -0.15, "percent_on_the_guest": 0}, "lowest_empty_orbital": {"eV": 6.12, "percent_on_the_guest": 4}}, "+3": {"nearest_atoms_Å": {"O": [1.91, 1.91, 1.93, 1.93]}, "largest_move_of_a_host_atom_Å": 0.65, "the_cell's_moment_μB": 1, "moment_on_the_guest_μB": 0.78, "highest_filled_orbital": {"eV": 2.28, "percent_on_the_guest": 64}, "lowest_empty_orbital": {"eV": 6.25, "percent_on_the_guest": 5}}, "+2": {"nearest_atoms_Å": {"O": [2.05, 2.05, 2.13, 2.12]}, "largest_move_of_a_host_atom_Å": 0.3, "the_cell's_moment_μB": 2, "moment_on_the_guest_μB": 1.49, "highest_filled_orbital": {"eV": 2.69, "percent_on_the_guest": 68}, "lowest_empty_orbital": {"eV": 6.39, "percent_on_the_guest": 2}}, "+1": {"nearest_atoms_Å": {"O": [2.34, 2.34, 2.34, 2.34, 2.34, 2.34]}, "largest_move_of_a_host_atom_Å": 0.18, "the_cell's_moment_μB": 3, "moment_on_the_guest_μB": 2.03, "highest_filled_orbital": {"eV": 3.89, "percent_on_the_guest": 58}, "lowest_empty_orbital": {"eV": 6.45, "percent_on_the_guest": 1}}, "0": {"nearest_atoms_Å": {"O": [2.21, 2.25, 2.27, 2.37, 2.39, 2.39]}, "largest_move_of_a_host_atom_Å": 0.36, "the_cell's_moment_μB": 2, "moment_on_the_guest_μB": 1.88, "highest_filled_orbital": {"eV": 4.29, "percent_on_the_guest": 0}, "lowest_empty_orbital": {"eV": 6.42, "percent_on_the_guest": 1}}}}}, "structure": {"host": {"relaxed_in": "r²SCAN", "relaxed_by": "our DFT code", "cell": {"a": 11.379}, "sites": [["La", "8a", 0, 0, 0], ["La", "24d", 0.2789, 0, 0.25], ["O", "48e", 0.102, 0.1393, 0.6285]], "starting_structure": "a calculated one from the Materials Project"}, "defect_in_r²SCAN": {"supercell_vectors_Å": [[0.0, 0.0, -11.379], [0.0, 11.379, 0.0], [11.379, 0.0, 0.0]], "the_16_nearest_atoms_from_the_guest_by_charge_Å": {"+4": [["O", 1.09, 1.0, 1.05], ["O", 1.09, -1.0, -1.06], ["O", -0.88, -1.18, 1.12], ["O", -0.88, 1.17, -1.13], ["O", -1.87, 1.48, 1.58], ["O", -1.88, -1.49, -1.59], ["La", -3.03, 0.0, -0.01], ["La", -0.34, 3.13, 0.34], ["La", -0.34, -3.14, -0.35], ["La", -0.39, 0.15, 3.15], ["La", -0.39, -0.15, -3.16], ["La", 3.2, 0.0, 0.0], ["O", 1.24, -1.39, 4.02], ["O", 1.24, 1.38, -4.03], ["O", 0.83, 4.16, -1.41], ["O", 0.83, -4.16, 1.39]], "+3": [["O", -0.77, -1.28, 1.21], ["O", -0.77, 1.28, -1.21], ["O", 1.17, 1.05, 1.12], ["O", 1.16, -1.05, -1.12], ["O", -1.72, 1.47, 1.56], ["O", -1.73, -1.47, -1.57], ["La", -2.84, 0.0, 0.0], ["La", -0.18, 3.1, 0.34], ["La", -0.18, -3.1, -0.35], ["La", -0.23, 0.13, 3.13], ["La", -0.23, -0.13, -3.13], ["La", 3.18, 0.0, 0.0], ["O", 1.4, -1.4, 4.03], ["O", 1.4, 1.39, -4.03], ["O", 0.99, 4.17, -1.4], ["O", 0.99, -4.17, 1.39]], "+2": [["O", 1.36, -1.04, -1.11], ["O", 1.36, 1.04, 1.1], ["O", -0.91, 1.38, -1.3], ["O", -0.91, -1.39, 1.29], ["O", -1.54, 1.43, 1.54], ["O", -1.55, -1.44, -1.56], ["La", -2.77, -0.01, -0.01], ["La", 0.0, 3.01, 0.31], ["La", 0.0, -3.02, -0.33], ["La", -0.04, 0.09, 3.05], ["La", -0.04, -0.1, -3.06], ["La", 3.32, -0.01, -0.01], ["O", 1.17, 4.15, -1.41], ["O", 1.17, -4.16, 1.4], ["O", 1.58, -1.43, 4.01], ["O", 1.58, 1.42, -4.02]], "+1": [["O", 1.52, 1.16, 1.34], ["O", 1.34, -1.52, -1.16], ["O", -1.16, -1.34, 1.52], ["O", -1.52, -1.17, -1.34], ["O", -1.34, 1.52, 1.16], ["O", 1.16, 1.34, -1.52], ["La", -0.29, -2.97, -0.02], ["La", 0.02, -0.29, -2.97], ["La", 0.29, 2.97, 0.02], ["La", -2.97, -0.02, 0.28], ["La", -0.02, 0.29, 2.97], ["La", 2.97, 0.02, -0.29], ["O", -1.26, 1.42, -4.05], ["O", 1.26, -1.41, 4.05], ["O", 4.05, -1.26, 1.41], ["O", -1.42, 4.05, -1.26]], "0": [["O", 1.34, -1.47, -1.13], ["O", -1.12, -1.34, 1.52], ["O", -1.32, 1.51, 1.18], ["O", 1.18, 1.32, -1.52], ["O", 1.53, 1.15, 1.34], ["O", -1.5, -1.19, -1.34], ["La", -2.94, -0.03, 0.28], ["La", 0.31, 2.96, 0.02], ["La", 0.03, -0.29, -2.96], ["La", -0.01, 0.29, 2.98], ["La", 2.99, 0.01, -0.28], ["La", -0.23, -3.04, -0.07], ["O", -4.03, 1.24, -1.41], ["O", -1.38, 4.04, -1.25], ["O", -1.24, 1.41, -4.06], ["O", 1.41, -4.02, 1.37]]}}}, "notes": {"on all the methods": ["Charges from +4 to 0 were calculated, in a supercell of 80 atoms whose images lie 11.4 Å apart. There, at one mean-value k-point, away from Γ, VASP relaxed 86 defect structures with PBEsol, and then, with r²SCAN, the best at each charge that the defect held. A relaxation stops, often at its first step in the second functional, once it is predicted to gain under 4 meV more in the first or 8 meV in the second (16 after its first step), and that gain is counted. One that runs out of steps may have up to 50 meV left. The size correction (after Kumagai and Oba) uses a static permittivity of 17.3. Of the structures in PBEsol, 60 began from random places, at charges of +4, +3, +2, +1 and 0. Where PBEsol left other forms near the best there, the lowest few were relaxed in r²SCAN too. Last, six in PBEsol began from the best structure of a nearby charge. That stage found no clearly lower state that is counted.", "Only its likeliest places and some random ones were calculated, so a lower one may have been missed.", "A guest that takes a host atom's site, and leaves that atom between the others, can count as this defect too, but the search often misses such forms. The values aren't compared with those of the two as separate defects, which may cost less.", "Only the nearest neighbours are listed, so longer bonds may be left out.", "Every value leaves out spin–orbit coupling, which in r²SCAN hardly changes the host's gap.", "The host was relaxed with its symmetry kept. On a coarser k-mesh that both codes took, VASP's gap with the supercell's PAW files differs from our DFT code's in HSE06 by +0.018 eV (+0.4%), and in DD-RSH-CAM by −0.001 eV (+0.0%).", "DD-RSH-CAM's share of exact exchange comes from the electronic permittivity in r²SCAN, and wasn't made self-consistent. Fitted to the screening in the random-phase approximation on r²SCAN's bands, its inverse range is 1.35 Å⁻¹.", "The search can still miss a lower structure. In 91 settled defects of a random sample, twelve further random starting structures at each charge that they held lowered the least energy at some Fermi level by over 0.1 eV in 11, in r²SCAN's first supercell. The median of those falls was 0.4 eV (17% of the gap), and the largest 1.9 eV. Counting unstable charges too, 27 of 424 states fell by over 0.1 eV. This record's values include no such further random structures.", "To scale any error here, 0.1 eV is 2% of this crystal's gap in HSE06. The tests and other runs of ours that the methods' notes cite mostly used earlier builds of the programs."], "on r²SCAN": ["Aligned by the mean electrostatic potential, HSE06's valence-band top lies 0.67 eV below r²SCAN's, and its conduction-band bottom 0.35 eV above r²SCAN's, whose gap is 3.90 eV with the supercell's settings. Unless it is said below, a deep level stays put while those edges move, so its depth changes by that edge's shift.", "With r²SCAN, VASP also relaxed the states that are stable or nearly so in a larger supercell, of 160 atoms whose images lie 16.1 Å apart, and corrected them likewise. That changed their energies by +0.02 eV at +4, −0.02 eV at +3, −0.01 eV at +2, −0.03 eV at +1 and −0.01 eV at 0. The results include those changes, while the structures and the relaxation that follows a capture are the first cell's. Any other charge takes the change of the nearest one that was repeated. Counting from the valence-band top, the first cell alone gave (+4/+3) at 3.08 eV; (+3/+2) at 3.37 eV; (+2/+1) at 3.78 eV; (+1/0) at 4.35 eV.", "At a charge of +4, it has 4 O at 1.82 to 1.85 Å, and 2 O atoms have moved 0.7 Å towards it. At a charge of +3, with one unpaired electron and 77% of the atoms' spin on one Ti, it has 4 O at 1.93 Å. At a charge of +2, with two unpaired electrons and 78% of the atoms' spin on one Ti, it has 4 O at 2.04 to 2.11 Å. At a charge of +1, with three unpaired electrons and 78% of the atoms' spin on one Ti, it has 6 O at 2.34 Å. At a charge of 0, with two unpaired electrons and 72% of the atoms' spin on one Ti, it has 6 O at 2.29 to 2.34 Å.", "From its element at 0 K, whatever else that would form, it costs 0.03 eV less.", "At a charge of +3 the defect can capture a hole from the valence-band top, which frees 3.04 eV. The atoms then move, by 2.9 amu^½ Å in mass-weighted distance, and give 1.06 eV to phonons, so the emission peaks at 1.98 eV. Of that relaxation, 0.31 eV is the correction for the cell's size, mostly for the ions' polarisation beyond it. The motion and its forces are only those within the cell. By the forces that set off that motion, the phonons' mean energy is 63 meV, and so the Huang–Rhys factor is 17. That makes the band 0.61 eV wide at half its height in the cold, and 0.67 eV at 300 K. The two states' parabolas cross 0.92 eV up, which is the classical barrier to capture without light. Any error in HSE06's gap passes into these energies. Stiff modes rule the phonons' mean energy, so the Huang–Rhys factor is a lower bound. This isn't the light of a transition within Ti's own d or f shells, which wasn't calculated. The hole is taken from its band's edge, though by this method it first traps itself in this crystal, by 0.36 eV, which would lower the zero-phonon line by as much. In our tests of an earlier version of this method in GaN, emission peaks were 0.15 to 0.9 eV too low, or 4 to 26% of its gap.", "Where Ti has a partly filled d or f shell, its levels are less sure, since r²SCAN misplaces such a shell. Much of the conduction-band bottom lies on La, whose 4f levels r²SCAN misplaces, so the defect's levels are less sure than usual. No run was made at a negative charge, since the search stops where PBEsol shows no level of the defect's own for more electrons, so such a state isn't ruled out.", "O₂ is taken as no richer than at 1000 K and 1 bar, and all else is at 0 K. With the Fermi level less than 2.97 eV above the valence-band top its energy is below zero, so it would form until it had pushed the Fermi level back.", "The size correction reaches 1.9 eV in the first supercell, so the energy at a charge of +4 is less sure. HSE06 often makes so wide a gap too narrow, by a few tenths of an eV or, in the widest, by over 2 eV, so levels may lie further from one edge or both than is given, and one just inside the true gap may be missed. The edges' error also passes into the formation energies of charged states, and of those with a shallow or localised carrier.", "The chemical potentials rest on energies at 0 K in r²SCAN, by our DFT code, of the elements, the host and any competing phases, each relaxed within its symmetry and searched for lower magnetic states in small cells. Those phases were picked from lists of known and predicted crystals by earlier calculations and learned potentials' estimates, so one may have been missed. Unmeasured cells that seem to be only the host with a little of the guest weren't counted."], "on HSE06": ["Our DFT code then relaxed the perfect cell and five of the defect's structures in HSE06, on the same lattice. The perfect cell's atoms moved by up to 0.01 Å, which gained 0.01 eV, and the defect's structures were given the same moves beforehand. The valence-band top and the gap of 4.94 eV are HSE06's by our DFT code for the crystal's own cell, whose atoms were relaxed likewise, but on a k-mesh and with its symmetry kept. That widened the gap by 0.02 eV.", "At each structure's end our DFT code searched for a lower electronic state, with the net spin free. The atoms were held in that search, so it can miss a state that is lower only once they have moved. For the states that count it found none more than 0.03 eV lower.", "With r²SCAN, VASP also relaxed the states that are stable or nearly so in a larger supercell, of 160 atoms whose images lie 16.1 Å apart, and corrected them likewise. That changed their energies by +0.02 eV at +4, −0.02 eV at +3, −0.01 eV at +2, −0.03 eV at +1 and −0.01 eV at 0. HSE06 wasn't run in that cell, and its energies at those charges are given the same changes. Any other charge takes the change of the nearest one that was repeated.", "As the Fermi level rises through the gap, the defect's charge goes from +4 to +3, then +2, then +1, then 0. (+4/+3) lies 3.06 eV above the valence-band top and 1.88 eV below the conduction-band bottom. (+3/+2) lies 3.54 eV above the valence-band top and 1.40 eV below the conduction-band bottom. (+2/+1) lies 3.92 eV above the valence-band top and 1.02 eV below the conduction-band bottom. (+1/0) lies 4.48 eV above the valence-band top and 0.47 eV below the conduction-band bottom. No negative state was found to be stable in the gap.", "Counting from the valence-band top, the study from r²SCAN's energies, in HSE06's gap of 4.92 eV on r²SCAN's structure, has (+4/+3) at 3.04 eV; (+3/+2) at 3.38 eV; (+2/+1) at 3.77 eV; (+1/0) at 4.36 eV.", "At a charge of +4, it has 4 O at 1.80 to 1.83 Å, and 2 O atoms have moved 0.8 Å towards it. At a charge of +3, with one unpaired electron and 73% of the atoms' spin on one Ti, it has 4 O at 1.92 Å. At a charge of +2, with two unpaired electrons and 70% of the atoms' spin on one Ti, it has 4 O at 2.04 to 2.12 Å. At a charge of +1, with three unpaired electrons and 66% of the atoms' spin on one Ti, it has 6 O at 2.34 Å. At a charge of 0, with two unpaired electrons and 55% of the atoms' spin on one Ti, it has 6 O at 2.28 to 2.35 Å.", "The defect's own relaxation in HSE06 gained 0.05 eV at +4, 0.03 eV at +3, 0.02 eV at +2, 0.02 eV at +1 and 0.02 eV at 0.", "At a charge of +3 the defect can capture a hole from the valence-band top, which frees 3.06 eV. The atoms then move, by 3.1 amu^½ Å in mass-weighted distance, and give 1.27 eV to phonons, so the emission peaks at 1.80 eV. Of that relaxation, 0.32 eV is the correction for the cell's size, mostly for the ions' polarisation beyond it. The motion and its forces are only those within the cell. By the forces that set off that motion, the phonons' mean energy is 66 meV, and so the Huang–Rhys factor is 19. That makes the band 0.68 eV wide at half its height in the cold, and 0.74 eV at 300 K. The two states' parabolas cross 0.64 eV up, which is the classical barrier to capture without light. Any error in HSE06's gap passes into these energies. Stiff modes rule the phonons' mean energy, so the Huang–Rhys factor is a lower bound. This isn't the light of a transition within Ti's own d or f shells, which wasn't calculated. This hybrid's light, as it's calculated here, wasn't checked against measurement.", "Where Ti has a partly filled d or f shell, its levels are less sure, since its starting structures and spins come from semilocal functionals, and a hybrid too can misplace such a shell. Much of the conduction-band bottom lies on La, whose 4f levels r²SCAN misplaces, so the defect's levels are less sure than usual. No run was made at a negative charge, since the search stops where PBEsol shows no level of the defect's own for more electrons, so such a state isn't ruled out.", "HSE06 often makes so wide a gap too narrow, by a few tenths of an eV or, in the widest, by over 2 eV, so levels may lie further from one edge or both than is given, and one just inside the true gap may be missed."], "on DD-RSH-CAM": ["Our DFT code then relaxed the perfect cell and five of the defect's structures in DD-RSH-CAM, on the same lattice. The perfect cell's atoms moved by up to 0.01 Å, which gained 0.02 eV, and the defect's structures were given the same moves beforehand. The valence-band top and the gap of 6.22 eV are DD-RSH-CAM's by our DFT code for the crystal's own cell, whose atoms were relaxed likewise, but on a k-mesh and with its symmetry kept. That widened the gap by 0.03 eV. DD-RSH-CAM's share of exact exchange falls from 100% at short range to 25% at long range, which is the inverse of the crystal's electronic permittivity, and is half way between at 0.4 Å.", "At each structure's end our DFT code searched for a lower electronic state, with the net spin free. The atoms were held in that search, so it can miss a state that is lower only once they have moved. For the states that count it found none more than 0.03 eV lower.", "With r²SCAN, VASP also relaxed the states that are stable or nearly so in a larger supercell, of 160 atoms whose images lie 16.1 Å apart, and corrected them likewise. That changed their energies by +0.02 eV at +4, −0.02 eV at +3, −0.01 eV at +2, −0.03 eV at +1 and −0.01 eV at 0. DD-RSH-CAM wasn't run in that cell, and its energies at those charges are given the same changes. Any other charge takes the change of the nearest one that was repeated.", "As the Fermi level rises through the gap, the defect's charge goes from +4 to +3, then +2, then +1, then 0. (+4/+3) lies 3.83 eV above the valence-band top and 2.38 eV below the conduction-band bottom. (+3/+2) lies 4.51 eV above the valence-band top and 1.71 eV below the conduction-band bottom. (+2/+1) lies 5.11 eV above the valence-band top and 1.11 eV below the conduction-band bottom. (+1/0) lies 5.34 eV above the valence-band top and 0.88 eV below the conduction-band bottom. No negative state was found to be stable in the gap.", "Counting from the valence-band top, the study from r²SCAN's energies, in HSE06's gap of 4.9 eV, has (+4/+3) at 3.04 eV; (+3/+2) at 3.38 eV; (+2/+1) at 3.77 eV; (+1/0) at 4.36 eV. That puts (+4/+3) 1.88 eV, (+3/+2) 1.54 eV, (+2/+1) 1.16 eV and (+1/0) 0.56 eV below HSE06's conduction-band bottom.", "At a charge of +4, it has 4 O at 1.78 to 1.81 Å, and 2 O atoms have moved 0.8 Å towards it. At a charge of +3, with one unpaired electron and 78% of the atoms' spin on one Ti, it has 4 O at 1.92 Å. At a charge of +2, with two unpaired electrons and 74% of the atoms' spin on one Ti, it has 4 O at 2.05 to 2.13 Å. At a charge of +1, with three unpaired electrons and 68% of the atoms' spin on one Ti, it has 6 O at 2.34 Å. At a charge of 0, with two unpaired electrons and 51% of the atoms' spin on one Ti, it has 6 O at 2.21 to 2.39 Å.", "The defect's own relaxation in DD-RSH-CAM gained 0.15 eV at +4, 0.07 eV at +3, 0.05 eV at +2, 0.03 eV at +1 and 0.08 eV at 0.", "At a charge of +3 the defect can capture a hole from the valence-band top, which frees 3.83 eV. The atoms then move, by 3.3 amu^½ Å in mass-weighted distance, and give 1.46 eV to phonons, so the emission peaks at 2.37 eV. Of that relaxation, 0.30 eV is the correction for the cell's size, mostly for the ions' polarisation beyond it. The motion and its forces are only those within the cell. By the forces that set off that motion, the phonons' mean energy is 69 meV, and so the Huang–Rhys factor is 21. That makes the band 0.75 eV wide at half its height in the cold, and 0.80 eV at 300 K. The two states' parabolas cross 0.96 eV up, which is the classical barrier to capture without light. Any error in DD-RSH-CAM's gap passes into these energies. Stiff modes rule the phonons' mean energy, so the Huang–Rhys factor is a lower bound. This isn't the light of a transition within Ti's own d or f shells, which wasn't calculated. This hybrid's light, as it's calculated here, wasn't checked against measurement.", "Where Ti has a partly filled d or f shell, its levels are less sure, since its starting structures and spins come from semilocal functionals, and a hybrid too can misplace such a shell. Much of the conduction-band bottom lies on La, whose 4f levels r²SCAN misplaces, so the defect's levels are less sure than usual. No run was made at a negative charge, since the search stops where PBEsol shows no level of the defect's own for more electrons, so such a state isn't ruled out.", "The charge +1 is stable by only 0.11 eV, which is within this method's error, so it may not be stable at all. In our tests on oxides of Zn, Cd or main-group metals, DD-RSH-CAM's gap was usually wider than the measured one, in nine of them by 0.7 eV on average. So this gap may be too wide, and levels may lie nearer one edge or both than is given."]}, "run_times": ["HSE06 single point, with a search for lower states, in our DFT code (80 atoms): 20 s on one H100.", "HSE06 relaxation, with a search for lower states, in our DFT code (80 atoms): 20 s on one H100.", "HSE06 band edges of the host in our DFT code (40 atoms): 65 s on 16 vCPUs (Intel Xeon).", "HSE06 relaxation of the host's own cell in our DFT code (40 atoms): 213 s on 8 vCPUs (Intel Xeon).", "HSE06 band edges of the host in our DFT code (40 atoms): 107 s on 8 vCPUs (AMD EPYC).", "HSE06 relaxation, with a search for lower states, in our DFT code, 5 runs (81 atoms): 966 to 4,669 s each on 8 vCPUs (AMD EPYC, Intel Xeon).", "DD-RSH-CAM single point, with a search for lower states, in our DFT code, 2 runs (80 to 81 atoms): 448 to 868 s each on 8 vCPUs (AMD EPYC, Intel Xeon).", "DD-RSH-CAM relaxation, with a search for lower states, in our DFT code, 6 runs (80 to 81 atoms): 792 to 9,234 s each on 8 vCPUs (AMD EPYC, Intel Xeon).", "DD-RSH-CAM band edges of the host in our DFT code (40 atoms): 56 s on 16 vCPUs (AMD EPYC).", "DD-RSH-CAM relaxation of the host's own cell in our DFT code (40 atoms): 200 s on 8 vCPUs (AMD EPYC).", "DD-RSH-CAM band edges of the host in our DFT code (40 atoms): 292 s on 8 vCPUs (Intel Xeon).", "HSE06 single point, with a search for lower states, in our DFT code (81 atoms): 230 s on 8 vCPUs (AMD EPYC).", "HSE06 single point of a reference in our DFT code (2 atoms): 37 s on 8 vCPUs (AMD EPYC).", "r²SCAN single point, with a search for lower states, in our DFT code, 6 runs (80 to 81 atoms): 114 to 852 s each on 8 vCPUs (AMD EPYC, Intel Xeon).", "r²SCAN single point of a reference in our DFT code (2 atoms): 6 s on 8 vCPUs (AMD EPYC).", "G₀W₀ of the host in our DFT code (40 atoms): 53 s on 16 vCPUs (AMD EPYC).", "G₀W₀ of a doped supercell in our DFT code (81 atoms): 108 s on 16 vCPUs (AMD EPYC)."]}